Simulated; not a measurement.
{"formula": "K3CaMg2F9", "space_group": "P-3m1", "property": "spin–orbit splittings at the band edges", "method": {"name": "r²SCAN with spin–orbit coupling", "program": "dft", "known_error": "In our tests on 11 semiconductors with no atom heavier than tellurium, r²SCAN's split-off energies were typically 5% under the measured ones (in Carrier and Wei, arXiv:cond-mat/0403409), while its gaps are usually too narrow, and its spin splittings have had only one test against measurement (Sakano et al., arXiv:1205.3005)."}, "notes": ["The bands, and so the gap, were made self-consistent with spin–orbit coupling, with no atom moved.", "The crystal has an inversion, which with time reversal keeps every level twofold, so no band's spins are split.", "The remaining notes are on the crystal's structure and ground state.", "The gap of a halide in r²SCAN is typically 25 to 35% too narrow, by our tests."], "structure": {"cell": {"a": 5.808, "c": 7.172}, "sites": [["K", "1a", 0, 0, 0], ["K", "2d", "1/3", "2/3", 0.326], ["Ca", "1b", 0, 0, 0.5], ["Mg", "2d", "1/3", "2/3", 0.8453], ["F", "3e", 0.5, 0, 0], ["F", "6i", 0.1753, 0.8247, 0.6832]], "relaxed_in": "r²SCAN", "starting_structure": "a calculated one from the Alexandria database"}, "values": {"r²SCAN_gap_without_the_coupling_eV": 7.86, "r²SCAN_gap_with_the_coupling_eV": 7.85, "valence_top_at": "A", "conduction_bottom_at": "Γ", "valence_spin_splitting_meV": 0, "valence_spin_splitting_coefficient_α_eV_Å": 0, "conduction_spin_splitting_meV": 0, "conduction_spin_splitting_coefficient_α_eV_Å": 0}, "ground_state": {"method": "r²SCAN", "program": "dft", "energy_above_hull_meV_per_atom": 14, "magnetic_order": "none"}, "notes_on_the_results": {"notes": ["Without the coupling, neither edge is a threefold level that lies clear of the other bands, so no split-off energy is given."]}, "run_times": {"this_property": ["r²SCAN+SOC single point with band energies (15 atoms, 4×4×4 k-mesh, with a search for the band edges over many further k-points): 14 s on 16 vCPUs (Intel Xeon)."]}}